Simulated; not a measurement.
{"formula": "VN", "space_group": "Fm-3m", "property": "a calculation that gave no result", "of": {"calculation": "a swap", "settings": {"elements": "electronegative"}}, "method": {"name": "a swap, for the crystal as relaxed in r²SCAN", "program": "dft"}, "notes": ["The remaining notes are on the crystal's structure and ground state.", "A real form can lie above another if it is made at high pressure or temperature. DFT can also misrank two forms, as r²SCAN puts rutile above anatase, and hcp Co above bcc.", "r²SCAN can give a metal moments that are too large, or that the real one lacks, and can choose the wrong order."], "caution": "The crystal's structure or ground state is in some doubt; see the notes after the results.", "structure": {"cell": {"a": 4.148}, "sites": [["V", "4a", 0, 0, 0], ["N", "4b", 0.5, 0.5, 0.5]], "relaxed_in": "r²SCAN", "starting_structure": "a measured one from the Crystallography Open Database"}, "ground_state": {"method": "r²SCAN", "program": "dft", "energy_above_hull_meV_per_atom": 132, "magnetic_order": "antiferromagnetic"}, "notes_on_the_results": {"notes": ["The calculation didn't finish.", "The remaining notes are on the crystal's structure and ground state.", "The crystal lies 132 meV per atom above another structure of this formula, one from the Materials Project in space group P-6m2.", "In its magnetic order, a distortion strains the crystal by up to 2.0%, which is averaged out in the structure that is given."]}, "run_times": {"this_calculation": ["The learned potential PET-OMat, relaxations of a supercell with an antisite pair (88 atoms, 2 defect positions): 74 s on 16 vCPUs (AMD EPYC).", "r²SCAN relaxation in a fixed cell, with its SCF unconverged, 2 runs (88 atoms, 3×3×3 k-mesh, spin-polarised, 4 steps): 52 to 64 min each on 16 vCPUs (AMD EPYC).", "r²SCAN relaxation in a fixed cell, unfinished, 2 runs (88 atoms, 3×3×3 k-mesh, spin-polarised): 5.0 h each on 32 vCPUs.", "r²SCAN single point (4 atoms, 4,620 k-points, spin-polarised): 78 s on 16 vCPUs (AMD EPYC).", "r²SCAN single point (4 atoms, 594 k-points, spin-polarised): 21 s on 4 vCPUs (AMD EPYC).", "Together these used 352 vCPU-hours."]}}